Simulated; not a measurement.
{"formula": "K3Mn2Br5Cl2", "space_group": "I4/mmm", "property": "magnetic ground state among collinear orders", "method": {"name": "r²SCAN+U+rVV10 (U = 1.7 eV on Mn)", "program": "dft", "known_error": "On oxides and halides with a U in our tests, it told rightly whether a magnet has a net moment or is an antiferromagnet in 158 of 184, missed measured ordered moments by 0.3 μB on average, and gave an order to 10 of 11 that really have none. Its competing phases and elements may have used any of our builds. Put on one zero, their energies agreed within 0.13 meV per atom in nine of ten, but about one magnetic run in fifty ended in another state."}, "notes": ["The moments are spins alone, and a site's is that within a sphere whose radius is about 0.4 of its atom's shortest bond.", "In our tests on five chlorides and bromides, the gap in r²SCAN with a U was up to 1.5 eV too narrow."], "caution": "Some of these results are doubtful; see the notes after them.", "values": {"magnetic_order": "antiferromagnetic", "kind_of_order_is_decided_in_this_method": true, "net_moment_μB_per_formula_unit": 0.0, "site_moments_μB": {"Mn": [4.39, -4.39]}, "list_of_orders": [{"order": "the ground state's order (spins opposed in all of the Mn–Mn pairs at 5.31 Å, all at 5.46 Å and half at 8.33 Å)", "energy_meV_per_magnetic_atom": -34}, {"order": "spins opposed in all of the Mn–Mn pairs at 5.31 Å, none at 5.46 Å and half at 8.33 Å", "energy_meV_per_magnetic_atom": -32}, {"order": "spins opposed in half of the Mn–Mn pairs at 5.31 Å, all at 5.46 Å and half at 8.33 Å", "energy_meV_per_magnetic_atom": -23}, {"order": "spins opposed in half of the Mn–Mn pairs at 5.31 Å, none at 5.46 Å and half at 8.33 Å", "energy_meV_per_magnetic_atom": -18.2}, {"order": "parallel spins", "energy_meV_per_magnetic_atom": 0}]}, "structure": {"cell": {"a": 5.301, "c": 25.763}, "sites": [["K", "2a", 0, 0, 0], ["K", "4e", 0, 0, 0.1823], ["Mn", "4e", 0, 0, 0.3946], ["Br", "2b", 0, 0, 0.5], ["Br", "8g", 0, 0.5, 0.0994], ["Cl", "4e", 0, 0, 0.2999]], "relaxed_in": "r²SCAN+U+rVV10 (U = 1.7 eV on Mn)", "starting_structure": "a calculated one from the Alexandria database"}, "ground_state": {"method": "r²SCAN+U+rVV10", "program": "dft", "energy_above_hull_meV_per_atom": 58}, "notes_on_the_results": {"notes": ["By their coarse meshes of k-points, the list's energies can be several meV off.", "Spins are opposed in all of the Mn–Mn pairs at 5.30 Å and in all at 5.43 Å. The pairs that Br bridges at over 140° are Mn–Br–Mn at 5.30 Å (173°) and 5.43 Å (180°), all opposed.", "This is the lowest state found from eight collinear starts. The list's distances and energies, per Mn, are from rougher runs with fewer k-points, on the structure relaxed from parallel spins. With the two compared states relaxed and with the full k-points, this state lies 35 meV per Mn below parallel spins. In rougher runs, whose k-points may differ, another magnetic order lies only 1.7 meV per Mn above the one that is given, and has a gap in r²SCAN+U+rVV10 that is about 0.4 eV narrower. The list leaves out further states, from −7.7 up."]}}